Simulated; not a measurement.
{"formula": "ZnPt3O6", "space_group": "Cmmm", "property": "point defect", "of": {"defect": "N on O's site", "site": ["O", "8p", 0.211, 0.3722, 0]}, "method": {"name": "r²SCAN supercell at one k-point, searched from several starting structures in PBEsol, corrected for its size, and set against HSE06's band edges", "program": "VASP 6.6.1, with our DFT code for the band edges and the permittivity, our DFT code for the search for higher spins, and pydefect 0.10.1 for the correction", "known_error": "Twenty-four acceptors' levels were 0.26 eV from measured ones on average, and mostly too deep; formation energies were 0.5 eV off for Schottky and Frenkel pairs, nearly all in halides, and a like calculation of neutral oxygen vacancies was 0.8 eV off."}, "notes": ["Only the nearest neighbours are listed, so longer bonds may be left out.", "The remaining notes are on the crystal's structure and ground state.", "The gap of an oxide of Zn, Cd, In or tetravalent Sn in r²SCAN is often half the real one."], "caution": "Some of these results are doubtful; see the notes after them.", "structure": {"cell": {"a": 7.112, "b": 9.937, "c": 3.173}, "sites": [["Zn", "2a", 0, 0, 0], ["Pt", "2b", 0.5, 0, 0], ["Pt", "4f", 0.25, 0.25, 0.5], ["O", "4j", 0, 0.1493, 0.5], ["O", "8p", 0.211, 0.3722, 0]], "relaxed_in": "r²SCAN", "starting_structure": "a calculated one from the Materials Project"}, "values": {"host_band_gap_eV": 1.23, "stable_charges": null, "transition_levels": [{"charges": "0/-1", "above_valence_band_eV": null, "below_conduction_band_eV": null}], "formation_energy_with_fermi_level_at_valence_band_top_eV": {"0": 2.38, "-1": 2.6}, "formation_energy_with_fermi_level_in_mid_gap_eV": 1.99, "growth_for_these_energies": {"chemical_potentials_from_elements_at_0_K_eV": {"N": -1.03, "O": -1.05}, "in_equilibrium_with": ["N₂ gas at 1000 K and 1 bar", "elemental Pt", "solid ZnO from the Materials Project"]}, "unpaired_electrons": {"0": 1, "-1": 0}, "capture_of_a_carrier": {"charge_before": 0, "captures": "electron", "zero_phonon_line_eV": 1.01, "relaxation_energy_eV": 0.6, "mean_phonon_energy_meV": 41, "huang_rhys_factor": 14.6, "classical_barrier_to_nonradiative_capture_eV": 0.07, "emission_peak_if_radiative_eV": null, "emission_width_at_300_K_eV": null}}, "ground_state": {"method": "r²SCAN", "program": "our DFT code", "energy_above_hull_meV_per_atom": 0, "magnetic_order": "none"}, "notes_on_the_results": {"notes": ["Charges from +1 to −1 were calculated, in a supercell of 80 atoms whose images lie 9.5 Å apart. There, at one mean-value k-point, away from Γ, VASP relaxed ten defect structures with PBEsol, and then, with r²SCAN, the best at each charge that the defect held. A relaxation stops, often at its first step in the second functional, once it is predicted to gain under 4 meV more in the first or 8 meV in the second, and that gain is counted. One that runs out of steps may have up to 50 meV left. The size correction (after Kumagai and Oba) uses a static permittivity of 13.4 to 19.5 by axis. Of two sites it is on the one that is lowest at a charge of −1, by 0.85 eV in PBEsol. Its other charges were started only there, and on another site its levels may differ.", "Aligned by the mean electrostatic potential, HSE06's valence-band top lies 0.41 eV below r²SCAN's, and its conduction-band bottom 0.31 eV above r²SCAN's, whose gap is 0.50 eV with the supercell's settings. These values leave out spin–orbit coupling, which narrows the ground state's gap by 0.07 eV. Unless it is said below, a deep level stays put while those edges move, so its depth changes by that edge's shift.", "It isn't known whether the defect can turn positive.", "At a charge of −1, it has 3 Pt at 1.93 to 2.01 Å and 1 Zn at 2.17 Å, where O had 3 Pt at 1.97 to 2.02 Å. At a charge of 0, with one unpaired electron and 72% of the atoms' spin on one N and one Pt, it has 3 Pt at 1.88 to 1.95 Å, where O had 3 Pt at 1.97 to 2.02 Å.", "By these energies the crystal can't form from O₂ at 1000 K and 1 bar (−1.10 eV for O), so the growth that needs the least of that gas is taken, whether or not it is the best.", "Where a closed shell's last filled and first empty orbitals lay close in energy and were at least partly localised, our DFT code relaxed it in r²SCAN both without spin and as a triplet. For the charge of +1, where they lay 0.11 eV apart, the triplet puts a hole into the valence band, and so isn't counted as a state of the defect; its total energy is 0.03 eV higher than the closed shell's. With the true, wider gap the defect might hold such a triplet, so the spin at +1 is unsure in r²SCAN. No state with opposed spins and no net moment was sought.", "At a charge of 0 the defect can capture an electron from the conduction-band bottom, which frees 1.01 eV. The atoms then move, by 2.9 amu^½ Å in mass-weighted distance, and give 0.60 eV to phonons, so the emission peaks at 0.41 eV. Of that relaxation, 0.04 eV is the correction for the cell's size, mostly for the ions' polarisation beyond it. The motion and its forces are only those within the cell. By the forces that set off that motion, the phonons' mean energy is 41 meV, and so the Huang–Rhys factor is 15. That makes the band 0.37 eV wide at half its height in the cold, and 0.45 eV at 300 K. The two states' parabolas cross 0.07 eV up, which is the classical barrier to capture without light. Any error in HSE06's gap passes into these energies. Stiff modes rule the phonons' mean energy, so the Huang–Rhys factor is a lower bound. By these energies so much of what the capture frees goes to phonons that it would hardly give light, so its peak and width are only for information. In our tests in GaN, this method's emission peaks were 0.15 to 0.9 eV too low.", "This method gives each carrier all of its band edge's move from r²SCAN to HSE06, or none of it, though a carrier may really take a part. Carriers that several atoms near the defect share are given none, which may leave the calculated state too low at a charge of +1. So the energy at a charge of +1 turns on that, and isn't settled.", "With two or more holes, this defect may have a lower structure than the search found, since the atoms around it can then bond or move in more ways than were tried. So the values that this is likeliest to change aren't given, and the others are for the structures that were found."]}, "run_times": {"this_property": ["Our DFT code, r²SCAN single point (10 atoms, 105 k-points): 8 s on 4 vCPUs (AMD EPYC).", "Our DFT code, HSE06 single point with band energies (10 atoms, 150 k-points, bands at 4 k-points): 80 s on 16 vCPUs (AMD EPYC).", "Our DFT code, r²SCAN single point with band energies (10 atoms, 150 k-points, bands at 4 k-points): 10 s on 4 vCPUs (AMD EPYC).", "Our DFT code, r²SCAN DFPT Γ-point phonons, permittivity and Born charges with their ground state (10 atoms, 336 k-points, 1,344-point k-mesh for the density and further k-points of its own for the field's response): 2.2 min on 16 vCPUs (AMD EPYC).", "pydefect, finite-size charge corrections, 12 runs: 2 to 4 s each on 4 vCPUs (AMD EPYC), summing to 26 s.", "Our DFT code, r²SCAN relaxation of a supercell's atoms, to compare its spins, 2 runs (80 atoms, 1 k-point): 3.2 min (3 steps) and 9.9 min (spin-polarised, 6 steps) on 4 vCPUs (Intel Xeon).", "Its runs, timed or not, include those on the perfect crystal, and any on an element, but not those behind its hull of competing phases."]}}